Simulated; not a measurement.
{"fragment": "SiH3", "formula": "SiH3", "covered_by": "F*, 12 in the cell, or 12.3 a nm²", "face": "CsCl-type RuSi(110)", "about": "Part of a network of reactions for the thermal atomic layer deposition of RuSi on itself. The slab was cut from the crystal at rev-vdW-DF2's lattice (a = 2.931 Å), and is 6.3 Å thick, with its lowest 50% of atoms held and Ru and Si outermost. In rev-vdW-DF2 it had the lowest surface energy of 8 endings of 5 low-index faces that aren't polar, each in its smallest cell, at chemical potentials midway between those of the film's equilibria with its two neighbouring solids. In rev-vdW-DF2's tests of this slab with Cl, CO and an adatom, a finer k-mesh than the energies' moved an energy of adsorption by up to 0.03 eV (1.5%), a wider cell (where the site was the same) by 0.02 eV (1.1%), and more held layers by 0.04 eV (2.2%), where the percentages are of those energies' mean size. The film is taken to be this form of the crystal, though it may grow in another, or be amorphous.", "method": "Plane-wave PAW DFT in our DFT code. rev-vdW-DF2 made the structures and vibrations, from starts that learned potentials proposed, and r²SCAN+rVV10, optB88-vdW and RPBE are single points on those structures. optB88-vdW is close kin to rev-vdW-DF2, so their agreement shows little. RPBE has no dispersion, so it binds large fragments too weakly, to the slab and to each other. A star marks what is adsorbed. Energies are electronic, with no zero-point energy unless they say so. PET-MAD ran with D3 dispersion. The slab is Ru32Si32, with its lowest 32 atoms held, in a cell of 0.97 nm² by 22.5 Å, with a dipole correction. Its k-mesh is 2×2 shifted for structures and 3×3 for energies, which are extrapolated from a Gaussian smearing of 0.2 eV. Each energy had a search for lower electronic states. rev-vdW-DF2's also tested for a magnet, and the other methods have spin only where it found one. In a bond or a structure the slab's atoms are marked (s) and the layer's (l), and z is from the slab's highest atom under the layer alone. Atoms count as bonded within 1.22 times the sum of their covalent radii plus 0.1 Å, and hollows of different stacking aren't told apart. Wavenumbers are with the slab held still, so by the reduced mass the stretch of a bond to one of its atoms is too low, by up to about half where that atom is much the lighter. The layer is held still too, so the stretch of a heavy atom's bond to one of its light atoms can be several times too low. The layer's copies are spectators, and whatever the equation names is added to them. Every structure has that same count, which stay whole on the slab but are arranged anew, and its energy is taken against the layer alone, as its own search arranged it, which needn't be the lowest way. What is added can squeeze the spectators into the rest of a small cell, which can cost more than on a wide face at this coverage. Only a metal atom that is added, bare or in a complex, may bond to spectators, and not if one of its ligands is their like. Any other bond to one counts as another species, and so as another step. Whether such a layer would form, or last at a process's temperature, isn't tested here.", "the_layer_alone_in_rev-vdW-DF2": {"copies_by_their_bonds": {"F to 1 Si": 10, "F to 1 Ru and 1 Si": 2}, "it_rebuilds_the_face": "It moves atoms of the slab by up to about 1.7 Å."}, "known_errors": ["Against 9 binding energies of H, O and small molecules on Ru, Rh and Ir, derived from measurements, the mean absolute error was 0.33 eV (29% of the mean size) in rev-vdW-DF2, 0.49 (43%) in r²SCAN+rVV10, 0.33 (29%) in optB88-vdW and 0.29 (25%) in RPBE. In rev-vdW-DF2, all of them were too strong. RPBE's error is mostly that of NH₃ and two alkanes, which it binds too weakly or not at all. In rev-vdW-DF2, 7 differences between them of over 0.2 eV (0.61 on average) were 25% off, and 100% had the right sign. So rev-vdW-DF2 missed our pass mark (0.2 eV and 25%, with differences under 50% off and 85% right in sign). Trends between faces are barely tested. No measured case had a halogen, a precursor or a large ligand, or was on Mo or a compound.", "That check is of clean faces. Among spectators only two values were checked, water's binding among O on Ru and CO's barrier to burning among O on Rh (with 0.44 of a layer, against the measured 0.5), and the mean absolute error was 0.18 eV (20% of the mean size) in rev-vdW-DF2, 0.33 (37%) in r²SCAN+rVV10, 0.18 (21%) in optB88-vdW and 0.27 (30%) in RPBE. These are too few for a pass.", "A lower arrangement may exist. A fragment that is no step's reactant has seldom had such a start.", "Of 161 random states and tops on covered faces, a search twice as long from another seed found one lower by over 0.1 eV for 29 (18%), by 1.12 eV at most, and only a higher one for 25. It found one for 1 of the 2 that had none.", "In 14 random cases with no spin in the narrower cells, VASP's r²SCAN+rVV10 gave the saddles' heights over their two ends within 0.008 eV of this program's on average (1.0% of their mean size), and 0.04 eV at worst."], "search": "The learned potential PET-MAD relaxed 128 starts, and then 64 changes to the lowest. Some were set aside, as a spectator rose out of contact with the slab (32 starts); it bonded to a spectator (13 starts); one of the slab's atoms left its site (5 starts); it broke up (4 starts). Another learned potential relaxed the lowest again. DFT relaxed 4 of the proposed structures.", "reaction": "SiH4(g) → SiH3* + 0.5 H2(g)", "its_energy_eV": {"covered": {"rev-vdW-DF2": -0.44, "r²SCAN+rVV10": -0.75, "optB88-vdW": -0.11, "RPBE": 0.5, "range": "1.25 eV, 278% of their mean size (0.64 eV without RPBE)", "signs": "differ, but only by RPBE's"}, "clean": {"rev-vdW-DF2": -1.34, "r²SCAN+rVV10": -1.46, "optB88-vdW": -1.2, "RPBE": -0.82}}, "rise_from_the_clean_face_eV": {"rev-vdW-DF2": 0.9, "r²SCAN+rVV10": 0.71, "optB88-vdW": 1.1, "RPBE": 1.32, "range": "0.61 eV, 61% of their mean size (0.39 eV without RPBE)", "signs": "agree"}, "in_rev-vdW-DF2": {"bonded": "Si to 2 Ru and 1 Si; H to 1 Ru", "bonded_on_the_clean_face": "Si to 2 Ru; H to 1 Ru", "bonds_to_the_slab_Å": {"Si1–Ru(s)": [2.4, 2.59], "Si1–Si(s)": [2.83], "H4–Ru(s)": [1.66]}, "own_bonds_Å": {"Si1–H2": 1.46, "Si1–H3": 1.48, "Si1–H4": 1.83}, "bader_charge_e": 0.44, "bader_charges_e": {"Si1": 1.91, "H2": -0.59, "H3": -0.59, "H4": -0.29}, "work_function_eV": {"the_layer_alone": 7.03, "with_it": 6.51}, "wavenumbers_cm-1": "188 231 315 538 572 617 822 897 982 1810 2204 2309", "to_the_nearest_spectators_Å": ["H4–F(l) 2.27", "Si1–F(l) 2.72", "Si1–F(l) 2.94"], "structure_Å": "Si1 0.00 0.00 0.79; H2 -1.12 0.48 1.60; H3 1.02 -0.58 1.69; H4 -0.47 -1.71 0.35; Si(s) 0.48 2.76 0.40; Ru(s) -1.00 -1.37 -1.17; Ru(s) 0.68 1.04 -1.27; F(l) 0.04 -3.88 0.81; F(l) 0.13 2.46 1.94; F(l) 2.11 -1.95 0.16"}, "notes_on_the_results": {"doubts": ["SiH3*, with the layer, moves an atom of the slab by about 2.1 Å, so it doesn't simply lie on the face as that was cut."]}, "run_times": ["a search for a fragment's layers with the learned potential PET-MAD (84 atoms): 1,757 s on 16 vCPUs (AMD EPYC).", "anneals by molecular dynamics, and relaxations with a learned potential, and not DFT (76 atoms): 115 s on one shared H100.", "relaxations with a learned potential, and not DFT, 2 runs (76 to 80 atoms): 1 to 3 s each on one shared H100.", "rev-vdW-DF2 relaxation of a slab in our DFT code, 9 runs (76 to 80 atoms): 64 to 238 s each on 16 vCPUs (AMD EPYC, Intel Xeon).", "rev-vdW-DF2 single point on a slab in our DFT code, with a search for lower electronic states, 5 runs (76 to 80 atoms): 20 to 577 s each on 16 vCPUs (AMD EPYC, Intel Xeon).", "a search for a fragment's poses with the learned potential PET-MAD (68 atoms): 108 s on 16 vCPUs (AMD EPYC).", "a search for a fragment's poses among spectators with the learned potential PET-MAD (80 atoms): 786 s on 16 vCPUs (AMD EPYC).", "r²SCAN+rVV10 single point on a slab in our DFT code, with a search for lower electronic states, 3 runs (76 to 80 atoms): 77 to 138 s each on 16 vCPUs (AMD EPYC).", "optB88-vdW single point on a slab in our DFT code, with a search for lower electronic states, 3 runs (76 to 80 atoms): 27 to 61 s each on 16 vCPUs (AMD EPYC, Intel Xeon).", "RPBE single point on a slab in our DFT code, with a search for lower electronic states, 3 runs (76 to 80 atoms): 33 to 74 s each on 16 vCPUs (AMD EPYC, Intel Xeon).", "rev-vdW-DF2 force constants of an adsorbate by finite differences in our DFT code (80 atoms): 226 s on 16 vCPUs (AMD EPYC)."]}